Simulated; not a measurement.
{"step": "SiH2Cl2* → SiH2Cl* + Cl*", "covered_by": "CO*, 4 in the cell, or 3.6 a nm²", "face": "CoSi₂(111)", "about": "Part of a network of reactions for the thermal atomic layer deposition of CoSi2 on itself. The slab was cut from the crystal at rev-vdW-DF2's lattice (a = 5.349 Å), and is 10.7 Å thick, with its lowest 50% of atoms held and Si outermost. In rev-vdW-DF2 it had the lowest surface energy of 18 endings of 9 low-index faces that aren't polar, each in its smallest cell, at chemical potentials midway between those of the film's equilibria with its two neighbouring solids. In rev-vdW-DF2's tests of this slab with Cl, CO and an adatom, a finer k-mesh than the energies' moved an energy of adsorption by up to 0.02 eV (1.6%), a wider cell (where the site was the same) by 0.01 eV (1.2%), and more held layers by 0.09 eV (7.5%), where the percentages are of those energies' mean size.", "method": "Plane-wave PAW DFT in our DFT code. rev-vdW-DF2 made the structures and vibrations, from starts that learned potentials proposed, and r²SCAN+rVV10, optB88-vdW and RPBE are single points on those structures. optB88-vdW is close kin to rev-vdW-DF2, so their agreement shows little. RPBE has no dispersion, so it binds large fragments too weakly, to the slab and to each other. A star marks what is adsorbed. Energies are electronic, with no zero-point energy unless they say so. PET-MAD ran with D3 dispersion. The slab is Co36Si72, with its lowest 54 atoms held, in a cell of 1.12 nm² by 30 Å, with a dipole correction. Its k-mesh is 2×2 shifted for structures and 3×3 shifted for energies, which are extrapolated from a Gaussian smearing of 0.2 eV. Each energy had a search for lower electronic states. rev-vdW-DF2's also tested for a magnet, and the other methods have spin only where it found one. In a bond or a structure the slab's atoms are marked (s) and the layer's (l), and z is from the slab's highest atom under the layer alone. Atoms count as bonded within 1.22 times the sum of their covalent radii plus 0.1 Å, and hollows of different stacking aren't told apart. Wavenumbers are with the slab held still, so by the reduced mass the stretch of a bond to one of its atoms is too low, by up to about half where that atom is much the lighter. The layer is held still too, so the stretch of a heavy atom's bond to one of its light atoms can be several times too low. The layer's copies are spectators, and whatever the equation names is added to them. Every structure has that same count, which stay whole on the slab but are arranged anew, and its energy is taken against the layer alone, as its own search arranged it, which needn't be the lowest way. What is added can squeeze the spectators into the rest of a small cell, which can cost more than on a wide face at this coverage. Only a metal atom that is added, bare or in a complex, may bond to spectators, and not if one of its ligands is their like. Any other bond to one counts as another species, and so as another step. Whether such a layer would form, or last at a process's temperature, isn't tested here. Each reactant and product is at its lowest found, in a cell of its own with the whole layer. But SiH2Cl2* was sought by landing the free molecule, so a lower form may lie behind a barrier. A path may pass through such a form, and the values still count from the given one.", "the_layer_alone_in_rev-vdW-DF2": {"copies_by_their_bonds": {"C to 1 Co": 4}}, "search": "The learned potential PET-MAD began 18 scans and 40 guesses with the bonds half made, tried tops in 96 further arrangements of the spectators, and refined the lowest. A further search put DFT's top on the clean face among the spectators. DFT tried only the lowest few paths, and a lower one may exist. Moves between sites, of the spectators too, are taken to be faster than the step.", "known_errors": ["Against 15 barriers of small molecules on Ru, Rh, Ir and NiAl, derived from measurements (three are those of functionals that match molecular beams, one of them RPBE), the mean absolute error was 0.41 eV (46% of the mean size) in rev-vdW-DF2, 0.50 (55%) in r²SCAN+rVV10, 0.35 (39%) in optB88-vdW and 0.16 (18%) in RPBE. On average rev-vdW-DF2 put the 7 from the gas 0.56 eV (77%) too low, the 5 splittings on the surface 0.29 eV (31%) too low and the 3 recombinations 0.28 eV (22%) too high. In rev-vdW-DF2, 29 differences between them of over 0.2 eV (0.87 on average) were 58% off, and 86% had the right sign. So rev-vdW-DF2 missed our pass mark (0.2 eV and 25%, with differences under 50% off and 85% right in sign). RPBE met it. Trends between faces are barely tested. No measured case had a halogen, a precursor or a large ligand, or was on Mo or a silicide.", "That check is of clean faces. Among spectators only two values were checked, water's binding among O on Ru and CO's barrier to burning among O on Rh (with 0.44 of a layer, against the measured 0.5), and the mean absolute error was 0.18 eV (20% of the mean size) in rev-vdW-DF2, 0.33 (37%) in r²SCAN+rVV10, 0.18 (21%) in optB88-vdW and 0.27 (30%) in RPBE. These are too few for a pass.", "A lower arrangement may exist. A fragment that is no step's reactant has seldom had such a start.", "Of 161 random states and tops on covered faces, a search twice as long from another seed found one lower by over 0.1 eV for 29 (18%), by 1.12 eV at most, and only a higher one for 25. It found one for 1 of the 2 that had none.", "In 14 random cases with no spin in the narrower cells, VASP's r²SCAN+rVV10 gave the saddles' heights over their two ends within 0.008 eV of this program's on average (1.0% of their mean size), and 0.04 eV at worst."], "outcome": "The top is a saddle that was converged on DFT's forces, with a negative curvature along its mode. DFT relaxations from its two sides gave the structures before and after it. Those could stop at 0.05 eV/Å, so either may be a shelf and no true minimum.", "top_above_the_reactants_eV": {"covered": {"rev-vdW-DF2": 0.82, "r²SCAN+rVV10": 0.92, "optB88-vdW": 0.9, "RPBE": 1.08, "range": "0.26 eV, 28% of their mean size (0.10 eV without RPBE)"}, "clean": {"rev-vdW-DF2": 0.79, "r²SCAN+rVV10": 0.86, "optB88-vdW": 0.88, "RPBE": 1.01}}, "top_above_the_free_molecule_eV": {"covered": {"rev-vdW-DF2": 0.37, "r²SCAN+rVV10": 0.46, "optB88-vdW": 0.32, "RPBE": 1.34, "range": "1.02 eV, 164% of their mean size (0.14 eV without RPBE)", "signs": "agree"}, "clean": {"rev-vdW-DF2": 0.44, "r²SCAN+rVV10": 0.49, "optB88-vdW": 0.43, "RPBE": 1.19}}, "top_above_the_products_eV": {"covered": {"rev-vdW-DF2": 1.16, "r²SCAN+rVV10": 1.34, "optB88-vdW": 1.15, "RPBE": 1.16, "range": "0.19 eV, 16% of their mean size (0.19 eV without RPBE)"}, "clean": {"rev-vdW-DF2": 1.54, "r²SCAN+rVV10": 1.83, "optB88-vdW": 1.47, "RPBE": 1.41}}, "reaction_energy_eV": {"covered": {"rev-vdW-DF2": -0.34, "r²SCAN+rVV10": -0.42, "optB88-vdW": -0.25, "RPBE": -0.08, "range": "0.34 eV, 125% of their mean size (0.17 eV without RPBE)", "signs": "agree"}, "clean": {"rev-vdW-DF2": -0.74, "r²SCAN+rVV10": -0.97, "optB88-vdW": -0.59, "RPBE": -0.4}}, "rise_of_the_top_from_the_clean_face_eV": {"rev-vdW-DF2": -0.07, "r²SCAN+rVV10": -0.03, "optB88-vdW": -0.11, "RPBE": 0.15, "range": "0.26 eV, of values near zero (0.08 eV without RPBE)", "signs": "differ, but only by RPBE's"}, "rates": {"about": "By transition-state theory, at kT/h over the highest in free energy of the top and the two sides, with no tunnelling, diffusion or count of equivalent paths. Where two fragments meet, a constant is per site, and is to be multiplied by both coverages. The adsorbate's atoms vibrate harmonically on a rigid slab, with imaginary modes and those under 50 cm⁻¹ raised to that, which understates the entropy of what is loosely bound. They leave out the layer's own vibrations and the entropy of its arrangements.", "°C": [200, 300, 400], "forward": {"rev-vdW-DF2_zero_point_change_to_the_top_eV": -0.04, "rev-vdW-DF2_prefactor_over_the_top_at_300_°C_per_s": "5.8e+11", "log10_rate_constant_per_s": {"rev-vdW-DF2": [3.4, 4.9, 5.9], "r²SCAN+rVV10": [2.3, 4.0, 5.2], "optB88-vdW": [2.6, 4.2, 5.3], "RPBE": [0.7, 2.6, 4.0], "range": [2.7, 2.3, 1.9], "range_without_RPBE": [1.1, 0.9, 0.7]}}, "backward": {"rev-vdW-DF2_zero_point_change_to_the_top_eV": -0.01, "rev-vdW-DF2_prefactor_over_the_top_at_300_°C_per_s": "3.2e+12", "log10_rate_constant_per_s": {"rev-vdW-DF2": [0.3, 2.4, 3.9], "r²SCAN+rVV10": [-1.6, 0.9, 2.6], "optB88-vdW": [0.4, 2.5, 4.0], "RPBE": [0.3, 2.4, 3.9], "range": [2.0, 1.6, 1.4], "range_without_RPBE": [2.0, 1.6, 1.4]}}, "from_the_gas": {"about": "Of an ideal gas that is trapped at every collision, and then either leaves or takes this step, on 15 sites a nm². It assumes a free way to where the path begins, which may be a ready hole in the layer, so the real chance may be orders of magnitude lower.", "collisions_per_site_and_s_at_10_Pa": [8000.0, 7300.0, 6700.0], "log10_chance_per_collision_if_the_way_in_is_free": {"rev-vdW-DF2": [-8.1, -7.3, -6.6], "r²SCAN+rVV10": [-9.1, -8.1, -7.3], "optB88-vdW": [-7.6, -6.8, -6.3], "RPBE": [-18.5, -15.8, -13.9], "range": [10.9, 9.0, 7.6], "range_without_RPBE": [1.5, 1.3, 1.0]}}}, "in_rev-vdW-DF2": {"apart": {"SiH2Cl2*": "it lies clear of the slab", "Cl*": "Cl to 1 Si", "SiH2Cl*": "Si to 1 Co and 2 Si"}, "along_the_path": {"before": {"eV_against_the_top_on_the_structures_mesh": -0.75, "parting_Si2–Cl5_Å": 2.06, "bonded": "it lies clear of the slab"}, "top": {"eV_against_the_top_on_the_structures_mesh": 0.0, "parting_Si2–Cl5_Å": 2.25, "bonded": "Cl to 1 Si"}, "after": {"eV_against_the_top_on_the_structures_mesh": -1.08, "parting_Si2–Cl5_Å": 3.36, "bonded": "Si to 1 Co and 2 Si; Cl to 1 Si"}}, "at_the_top": {"bonds_to_the_slab_Å": {"Cl5–Si(s)": [2.57]}, "own_bonds_Å": {"Cl1–Si2": 2.08, "Si2–H3": 1.49, "Si2–H4": 1.51, "Si2–Cl5": 2.25}, "bader_charge_e": -0.2, "bader_charges_e": {"Cl1": -0.73, "Si2": 2.43, "H3": -0.62, "H4": -0.62, "Cl5": -0.66}, "work_function_eV": {"the_layer_alone": 5.38, "with_it": 5.37}, "wavenumbers_cm-1": "159i 35 42 63 109 149 183 282 468 559 648 749 940 1932 2170", "to_the_nearest_spectators_Å": ["Cl5–C(l) 3.40", "Cl5–C(l) 3.64", "H4–C(l) 4.28"], "structure_Å": "Cl1 0.00 0.00 3.18; Si2 1.96 -0.21 2.50; H3 2.89 -0.43 3.65; H4 1.87 -1.53 1.76; Cl5 2.47 1.98 2.43; Si(s) 2.02 2.82 0.04; C(l) -0.03 4.08 1.49; C(l) 5.73 0.67 1.46; C(l) 1.94 -5.80 1.48"}}, "notes": ["In RPBE the reactant lies above the free molecule at this structure, so barriers and rates from that state mean little there."], "run_times": ["a search for a fragment's layers with the learned potential PET-MAD (144 atoms): 5,457 s on 16 vCPUs (AMD EPYC).", "anneals by molecular dynamics, and relaxations with a learned potential, and not DFT (116 atoms): 148 s on one shared H100.", "relaxations with a learned potential, and not DFT (116 atoms): 1 s on one shared H100.", "rev-vdW-DF2 relaxation of a slab in our DFT code, 4 runs (116 atoms): 72 to 134 s each on 16 vCPUs (AMD EPYC).", "rev-vdW-DF2 single point on a slab in our DFT code, with a search for lower electronic states, 4 runs (116 to 121 atoms): 44 to 869 s each on 16 vCPUs (AMD EPYC, Intel Xeon).", "a search for a fragment's poses with the learned potential PET-MAD (113 atoms): 356 s on 16 vCPUs (AMD EPYC).", "a search for a step's saddles with the learned potential PET-MAD, 3 runs (113 to 121 atoms): 1,212 to 4,049 s each on 16 vCPUs (AMD EPYC, Intel Xeon).", "a search for a fragment's poses among spectators with the learned potential PET-MAD (121 atoms): 483 s on 16 vCPUs (AMD EPYC).", "rev-vdW-DF2 search for a saddle and its ends in our DFT code, with the learned potential PET-MAD choosing the steps, 3 runs (121 atoms): 721 to 1,499 s each on 16 vCPUs (Intel Xeon).", "r²SCAN+rVV10 single point on a slab in our DFT code, with a search for lower electronic states, 2 runs (116 to 121 atoms): 184 to 807 s each on 16 vCPUs (AMD EPYC, Intel Xeon).", "optB88-vdW single point on a slab in our DFT code, with a search for lower electronic states, 2 runs (116 to 121 atoms): 71 to 160 s each on 16 vCPUs (AMD EPYC).", "RPBE single point on a slab in our DFT code, with a search for lower electronic states, 2 runs (116 to 121 atoms): 39 to 45 s each on 16 vCPUs (AMD EPYC).", "rev-vdW-DF2 force constants of an adsorbate by finite differences in our DFT code (121 atoms): 1,557 s on 16 vCPUs (Intel Xeon)."]}